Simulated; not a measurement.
{"formula": "Nb2Ga3Al3", "space_group": "P-4m2", "property": "relaxed structure and formation energy", "method": {"name": "r²SCAN", "program": "dft", "known_error": "On alloys and other crystals with few anions or none in our tests, it missed measured formation enthalpies by 0.05 eV per atom and volumes by 1.5% on average. Its competing phases and elements may have used any of our builds. Put on one zero, their energies agreed within 0.13 meV per atom in nine of ten, but about one magnetic run in fifty ended in another state."}, "notes": ["A learned potential took the relaxation's first steps, and DFT finished it. No distortion of lower symmetry was looked for, except any that an order of spins or orbitals brings, so the crystal may be unstable against one.", "The hull is built from a list of measured and predicted phases of these elements, in the same method. Most of those were relaxed by a learned potential and then loosely by DFT, which in a few left the potential's cell as it was.", "In our tests the cohesive energies of 22 transition metals missed by 0.4 eV per atom on average, and a compound carries its elements' errors in proportion.", "A label such as Ga1 counts that element's sites, in the structure's order.", "The formation energy is relative to bcc Nb, α-Ga and fcc Al.", "Our list of phases has no other structure of this formula, so none was compared.", "The relaxed crystal is itself among the listed phases, one from the Materials Project."], "caution": "Some of these results are doubtful; see the notes after them.", "values": {"formation_energy_eV_per_atom": -0.405, "energy_above_hull_meV_per_atom": 37, "cohesive_energy_eV_per_atom": 4.42, "band_gap_eV": 0.0, "states_at_fermi_level_per_eV_per_atom": 0.15, "unenhanced_sommerfeld_coefficient_mJ_per_K2_per_mol_of_atoms": 0.34, "density_g_per_cm3": 6.34, "volume_Å3_per_atom": 15.57, "magnetic_order": "none", "dimensions_of_bonding": 3, "is_polar": false, "nearest_neighbours_Å": {"Ga–Al": 2.69, "Ga–Ga": 2.69, "Nb–Al": 2.69}, "neighbours": {"Nb": "6 Al (4 at 2.69 and 2 at 2.87 Å) and 6 Ga at 2.87 Å [cuboctahedron]", "Ga1": "4 Ga at 2.69 Å, 4 Nb at 2.87 Å and 4 Al at 2.89 Å [cuboctahedron]", "Ga2": "4 Ga at 2.69 Å, 4 Nb at 2.87 Å and 4 Al at 2.89 Å [cuboctahedron]", "Ga3": "8 Al (4 at 2.69 and 4 at 2.85 Å) and 4 Nb at 2.87 Å [cuboctahedron]", "Al1": "4 Ga at 2.69 Å, 4 Al at 2.85 Å and 4 Nb at 2.87 Å [cuboctahedron]", "Al2": "4 Nb at 2.69 Å, 6 Ga (2 at 2.85 and 4 at 2.89 Å) and 2 Al at 2.85 Å [cuboctahedron]"}, "shortest_distances_of_other_pairs_Å": {"Nb–Nb": 3.81}, "lowest_mixture_of_other_formulas": [{"formula": "NbGaAl2", "space_group": "I4/mmm", "share_of_atoms": 0.5, "formation_energy_eV_per_atom": -0.462, "structure_is_from": "Alexandria"}, {"formula": "NbGa2Al", "space_group": "I-4m2", "share_of_atoms": 0.5, "formation_energy_eV_per_atom": -0.421, "structure_is_from": "Alexandria"}], "energy_above_that_mixture_meV_per_atom": 37}, "structure": {"cell": {"a": 3.807, "c": 8.596}, "sites": [["Nb", "2g", 0, 0.5, 0.2496], ["Ga", "1a", 0, 0, 0], ["Ga", "1b", 0.5, 0.5, 0], ["Ga", "1c", 0.5, 0.5, 0.5], ["Al", "1d", 0, 0, 0.5], ["Al", "2g", 0, 0.5, 0.747]], "relaxed_in": "r²SCAN", "before_relaxation": {"source": "a calculated one from the Materials Project", "space_group": "P-4m2", "cell": {"a": 3.809, "c": 8.606}, "sites": [["Nb", "2g", 0, 0.5, 0.2496], ["Ga", "1a", 0, 0, 0], ["Ga", "1b", 0.5, 0.5, 0], ["Ga", "1c", 0.5, 0.5, 0.5], ["Al", "1d", 0, 0, 0.5], ["Al", "2g", 0, 0.5, 0.7475]]}}, "notes_on_the_results": {"notes": ["The states at the Fermi level are averaged over about 0.1 eV. Its bands overlap so little that this average may be what gives it most of them, so they and the Sommerfeld coefficient are only rough.", "No moments survive from a start with parallel spins.", "It has no gap, as the valence and conduction bands overlap, by at least 0.17 eV.", "Its bands, in r²SCAN, touch or overlap only slightly, and that functional can close a real gap."]}, "run_times": {"relaxation_and_ground_state": ["r²SCAN single point, 4 runs (8 atoms): from 6 s (256 k-points, light settings) to 14 s (648 k-points) on 4 vCPUs (AMD EPYC), summing to 44 s.", "r²SCAN relaxation (8 atoms, 294 k-points, 5 steps): 14 s on 4 vCPUs (AMD EPYC).", "r²SCAN single point with band energies, 3 runs (8 atoms, 384 k-points): from 10 s (bands at 22 k-points) to 21 s (bands at 178 k-points) on 4 vCPUs (AMD EPYC), summing to 42 s.", "r²SCAN single point with band energies (8 atoms, 384 k-points, bands at 548 k-points): 11 s on 16 vCPUs (AMD EPYC).", "Together these used 9.6 vCPU-minutes."]}}